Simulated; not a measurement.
{"title": "The residual resistivity of Ta (bcc) with Cu on sites of Ta, 3.0 for each 100 of all its sites", "composition, at.%": {"Ta": 97.0, "Cu": 3.0}, "the perfect crystal": "Ta (bcc), Im-3m (229)", "series": ["The residual resistivity of Ta (bcc) with Cu on sites of Ta", "The residual resistivity of Ta (bcc) with defects, about 3 for each 100 of all the crystal's sites", "The residual resistivity of metals with Cu on sites of the host, about 3 for each 100 of all the crystal's sites"], "method": "The Kubo–Greenwood formula, summed by our own script on the levels and velocities of plane-wave PAW DFT in VASP 6.6.1, in r²SCAN, PBEsol and LDA, all on structures that PBEsol relaxed at 400 eV on 2×2×2 k-points. Each method has one self-consistent run on each cell, on 8 other inequivalent k-points, at 400 eV, with a Gaussian smearing of 0.1 eV and the PBE PAW datasets Cu and Ta. The runs have no spin, and no moments were tried. A periodic cell conducts perfectly by itself, so each one's conductivity, as a mean over directions, was summed with an added scattering rate η of 0.1 to 0.5 eV (a Lorentzian's half width), and fitted to 1/(ρ + aη) + cη. The result is the cells' mean ρ, and the extrapolation is our own. The atoms are at rest, so it leaves out phonons, as well as grain boundaries, surfaces, spin–orbit coupling and localisation beyond the cell.", "structures found by": "Three supercells of different shapes each had 200 Ta sites. In each, 6 random Ta atoms were replaced by Cu. Each cell was shaken and relaxed on the learned potential PET-MAD, and PBEsol then relaxed its atoms and its cell. The disorder is frozen in, and wasn't annealed. We didn't calculate whether the crystal would hold so much, or would hold it in this form, so a real film may instead have other defects, clusters or a second phase.", "our tests": "We compared about 680 of our results with about 3 defects for each 100 sites, in PBEsol, with the dilute limit by another method and program, which they needn't match exactly. In hosts with ample carriers, about 530 defects with no spin gave a median of 0.99 times that limit, with four fifths between 0.78 and 1.22 times, and all between 0.3 and 2.5. Another 70 weak scatterers, whose limit is under 5 µΩ·cm, gave 0.8 to 2.3 times, and 34 that were run with spin 0.2 to 1.9. In semimetals and other hosts with few carriers, 46 gave 0.1 to 3.3 times. That leaves out the cases that we call unresolved and ten whose guests lay in another place, and no larger amount was compared. The functionals share these errors, so their spread is no bound on them.", "lab check": "This method narrowly passed its lab check on crystals. r²SCAN (or PBEsol, for three with moments) was off by a factor of 1.32 on average, where our limit for passing is 1.35, against the measured residual resistivities of 21 crystals with 2 to 26% of vacancies or solutes. It gave 0.6 to 1.3 times the measured value, but 3.5 times for one nitride whose perfect crystal is unstable. It put in the right order all ten pairs that differ only in amount, and whose measured values differ by over 20%. None had interstitials or exchanged atoms, and none was of NiAl, TiN, Ru, Mo, Rh or Ir.", "results": {"r²SCAN": {"the residual resistivity, in µΩ·cm": 13.5, "the same from each cell alone, µΩ·cm": [12.5, 15.0, 12.9], "the same from η of 0.2 to 0.6 eV, µΩ·cm": 14.1, "the same for the perfect crystal, which should give zero, µΩ·cm": 0.0, "states at the Fermi level, per eV and atom": 1.1, "the perfect crystal's states there": 1.2}, "PBEsol": {"the residual resistivity, in µΩ·cm": 13.6, "the same from each cell alone, µΩ·cm": [13.4, 15.2, 12.4], "the same from η of 0.2 to 0.6 eV, µΩ·cm": 14.3, "the same for the perfect crystal, which should give zero, µΩ·cm": 0.0, "states at the Fermi level, per eV and atom": 1.2, "the perfect crystal's states there": 1.3}, "LDA": {"the residual resistivity, in µΩ·cm": 13.7, "the same from each cell alone, µΩ·cm": [14.0, 15.1, 12.1], "the same from η of 0.2 to 0.6 eV, µΩ·cm": 14.4, "the same for the perfect crystal, which should give zero, µΩ·cm": 0.0, "states at the Fermi level, per eV and atom": 1.2, "the perfect crystal's states there": 1.3}}, "the methods' range, as % of their mean": 1, "the resistivity over the number of defects for each 100 of all the sites, µΩ·cm": {"r²SCAN": 4.5, "PBEsol": 4.5, "LDA": 4.6}, "each element's rough share of the states at the Fermi level within the atoms' spheres, in r²SCAN, %": {"Ta": 99, "Cu": 1}, "the relaxed cells, in PBEsol": {"density, g/cm³": 17.0, "the perfect crystal's density, g/cm³": 17.1, "swelling over the perfect crystal with as many sites, % by volume (unsure by 0.5 points or more)": -0.9, "the largest principal strain of any cell against the perfect crystal, at equal volumes, % (unsure by up to 2 points)": 0.2, "rms move of the atoms from their sites, Å": 0.02, "shortest and typical distance from an atom of the first element to the nearest of the second, Å": {"Cu–Cu": [2.72, 4.69], "Cu–Ta": [2.77, 2.8], "Ta–Ta": [2.77, 2.81]}}, "the first cell": {"vectors, Å": [[-3.266, -6.529, -13.057], [3.255, -13.052, 6.528], [-14.695, -1.641, 4.901]], "atoms, Å": [["Cu", -8.19, -11.42, -4.9], ["Cu", -9.79, -16.32, -0.01], ["Cu", -4.93, -11.43, 1.63], ["Cu", -13.06, -6.54, 3.27], ["Cu", -9.77, -3.25, 3.26], ["Cu", -8.19, -1.66, 1.67], ["Ta", -9.79, -19.6, -3.26], ["Ta", -8.19, -17.97, -4.85], ["Ta", -6.56, -16.33, -6.53], ["Ta", -6.55, -19.6, -3.26], ["Ta", -4.93, -17.96, -4.9], ["Ta", -3.28, -16.32, -6.53], ["Ta", -1.64, -14.69, -8.16], ["Ta", -1.64, -17.96, -4.91], ["Ta", -14.7, -14.69, -4.9], ["Ta", -13.05, -13.05, -6.54], ["Ta", -14.68, -17.96, -1.63], ["Ta", -13.06, -16.33, -3.26], ["Ta", -11.42, -14.69, -4.89], ["Ta", -9.8, -13.05, -6.53], ["Ta", -8.19, -11.43, -8.18], ["Ta", -6.54, -9.79, -9.79], ["Ta", -4.88, -8.17, -11.43], ["Ta", -13.05, -19.59, 0.0], ["Ta", -11.42, -17.96, -1.63], ["Ta", -9.8, -16.31, -3.28], ["Ta", -8.17, -14.68, -4.89], ["Ta", -6.56, -13.05, -6.54], ["Ta", -4.91, -11.42, -8.16], ["Ta", -3.26, -9.8, -9.81], ["Ta", -8.18, -17.97, -1.64], ["Ta", -6.55, -16.32, -3.27], ["Ta", -4.93, -14.68, -4.9], ["Ta", -3.29, -13.06, -6.53], ["Ta", -1.63, -11.42, -8.14], ["Ta", -4.92, -17.95, -1.63], ["Ta", -3.28, -16.32, -3.27], ["Ta", -1.66, -14.68, -4.9], ["Ta", 0.01, -16.32, -3.27], ["Ta", -16.31, -9.81, -6.55], ["Ta", -14.67, -8.17, -8.16], ["Ta", -14.7, -11.43, -4.91], ["Ta", -13.03, -9.81, -6.52], ["Ta", -11.43, -8.16, -8.17], ["Ta", -14.68, -14.7, -1.62], ["Ta", -13.06, -13.06, -3.26], ["Ta", -11.44, -11.43, -4.9], ["Ta", -9.82, -9.8, -6.55], ["Ta", -8.19, -8.17, -8.17], ["Ta", -6.55, -6.53, -9.8], ["Ta", -13.06, -16.33, 0.0], ["Ta", -11.42, -14.69, -1.63], ["Ta", -9.8, -13.05, -3.26], ["Ta", -6.56, -9.8, -6.53], ["Ta", -4.9, -8.17, -8.16], ["Ta", -3.25, -6.53, -9.8], ["Ta", -11.42, -17.95, 1.62], ["Ta", -8.18, -14.69, -1.64], ["Ta", -6.55, -13.04, -3.26], ["Ta", -4.91, -11.42, -4.91], ["Ta", -3.28, -9.79, -6.52], ["Ta", -16.32, -9.8, -3.26], ["Ta", -8.18, -17.95, 1.62], ["Ta", -6.54, -16.31, 0.0], ["Ta", -4.93, -14.68, -1.63], ["Ta", -3.29, -13.05, -3.25], ["Ta", -1.62, -11.43, -4.89], ["Ta", -3.27, -16.31, 0.0], ["Ta", -1.64, -14.68, -1.64], ["Ta", 0.01, -13.06, -3.26], ["Ta", -0.01, -16.32, 0.0], ["Ta", -14.68, -8.16, -4.91], ["Ta", -13.06, -6.56, -6.55], ["Ta", -14.69, -11.43, -1.62], ["Ta", -13.05, -9.81, -3.24], ["Ta", -11.43, -8.17, -4.9], ["Ta", -9.8, -6.54, -6.54], ["Ta", -13.06, -13.07, 0.01], ["Ta", -11.42, -11.44, -1.62], ["Ta", -9.8, -9.8, -3.26], ["Ta", -8.17, -8.16, -4.9], ["Ta", -6.54, -6.55, -6.53], ["Ta", -4.9, -4.9, -8.16], ["Ta", -13.05, -16.33, 3.27], ["Ta", -11.42, -14.7, 1.63], ["Ta", -9.79, -13.05, 0.0], ["Ta", -8.17, -11.43, -1.61], ["Ta", -6.55, -9.81, -3.25], ["Ta", -4.92, -8.17, -4.9], ["Ta", -3.27, -6.53, -6.53], ["Ta", -9.79, -16.32, 3.28], ["Ta", -8.16, -14.68, 1.63], ["Ta", -6.55, -13.05, -0.01], ["Ta", -4.92, -11.43, -1.65], ["Ta", -3.29, -9.8, -3.26], ["Ta", -1.64, -8.16, -4.89], ["Ta", -6.55, -16.31, 3.26], ["Ta", -4.93, -14.69, 1.61], ["Ta", -3.29, -13.04, 0.0], ["Ta", -1.65, -11.42, -1.63], ["Ta", -14.69, -11.43, 1.65], ["Ta", -1.65, -14.68, 1.64], ["Ta", -0.01, -13.06, 0.01], ["Ta", 1.63, -14.69, 1.64], ["Ta", -16.32, -6.54, -3.26], ["Ta", -14.68, -8.16, -1.62], ["Ta", -13.05, -6.52, -3.28], ["Ta", -13.06, -9.79, 0.02], ["Ta", -11.43, -8.16, -1.61], ["Ta", -9.8, -6.54, -3.26], ["Ta", -8.19, -4.9, -4.91], ["Ta", -13.06, -13.08, 3.28], ["Ta", -11.45, -11.43, 1.64], ["Ta", -9.79, -9.78, 0.01], ["Ta", -8.18, -8.16, -1.63], ["Ta", -6.55, -6.54, -3.27], ["Ta", -4.91, -4.9, -4.89], ["Ta", -11.42, -14.7, 4.9], ["Ta", -9.78, -13.07, 3.26], ["Ta", -8.18, -11.43, 1.65], ["Ta", -6.54, -9.8, 0.0], ["Ta", -4.92, -8.17, -1.62], ["Ta", -3.27, -6.53, -3.26], ["Ta", -1.62, -4.89, -4.88], ["Ta", -9.77, -16.33, 6.57], ["Ta", -8.16, -14.7, 4.92], ["Ta", -6.53, -13.05, 3.27], ["Ta", -3.29, -9.8, 0.01], ["Ta", -1.64, -8.16, -1.63], ["Ta", -4.93, -14.69, 4.88], ["Ta", -3.3, -13.05, 3.27], ["Ta", -1.64, -11.42, 1.64], ["Ta", -0.01, -9.78, 0.0], ["Ta", -1.66, -14.69, 4.9], ["Ta", -0.03, -13.05, 3.27], ["Ta", -13.04, -13.07, 6.54], ["Ta", -14.68, -4.91, -1.62], ["Ta", -14.7, -8.16, 1.66], ["Ta", -13.06, -6.54, 0.01], ["Ta", -11.43, -4.9, -1.62], ["Ta", -13.07, -9.81, 3.27], ["Ta", -11.43, -8.15, 1.65], ["Ta", -9.81, -6.51, 0.02], ["Ta", -8.17, -4.88, -1.61], ["Ta", -6.55, -3.25, -3.26], ["Ta", -11.43, -11.43, 4.9], ["Ta", -9.8, -9.81, 3.27], ["Ta", -8.18, -8.16, 1.64], ["Ta", -6.55, -6.53, 0.0], ["Ta", -4.93, -4.9, -1.64], ["Ta", -3.26, -3.27, -3.27], ["Ta", -11.42, -14.71, 8.18], ["Ta", -9.78, -13.06, 6.54], ["Ta", -8.16, -11.43, 4.89], ["Ta", -6.54, -9.8, 3.27], ["Ta", -4.92, -8.15, 1.63], ["Ta", -3.27, -6.54, 0.0], ["Ta", -1.65, -4.9, -1.62], ["Ta", -8.14, -14.72, 8.19], ["Ta", -6.53, -13.07, 6.54], ["Ta", -4.91, -11.43, 4.91], ["Ta", -3.29, -9.8, 3.26], ["Ta", -1.65, -8.16, 1.63], ["Ta", 0.0, -6.52, -0.01], ["Ta", -3.32, -13.08, 6.54], ["Ta", -1.66, -11.42, 4.9], ["Ta", -0.02, -9.79, 3.26], ["Ta", -0.03, -13.06, 6.53], ["Ta", 1.63, -11.43, 4.9], ["Ta", -14.67, -4.91, 1.66], ["Ta", -11.42, -4.9, 1.67], ["Ta", -9.78, -3.26, 0.02], ["Ta", -13.06, -9.79, 6.52], ["Ta", -11.44, -8.15, 4.89], ["Ta", -9.79, -6.52, 3.26], ["Ta", -8.19, -4.87, 1.65], ["Ta", -6.56, -3.26, 0.01], ["Ta", -11.42, -11.43, 8.16], ["Ta", -9.79, -9.8, 6.53], ["Ta", -8.18, -8.15, 4.9], ["Ta", -6.53, -6.51, 3.27], ["Ta", -4.93, -4.87, 1.61], ["Ta", -3.28, -3.26, 0.0], ["Ta", -1.64, -1.64, -1.63], ["Ta", -9.77, -13.06, 9.8], ["Ta", -8.15, -11.45, 8.17], ["Ta", -6.54, -9.8, 6.5], ["Ta", -4.91, -8.16, 4.89], ["Ta", -3.28, -6.53, 3.27], ["Ta", -1.63, -4.89, 1.62], ["Ta", 0.03, -3.27, -0.01], ["Ta", -1.64, -8.16, 4.89], ["Ta", 0.0, -6.52, 3.25], ["Ta", -13.04, -3.26, 3.27], ["Ta", -13.06, -6.53, 6.53], ["Ta", -11.4, -4.89, 4.87], ["Ta", -8.17, -4.9, 4.89], ["Ta", -6.55, -3.26, 3.27], ["Ta", -4.91, -1.65, 1.64], ["Ta", -14.67, -1.66, 4.89]]}, "run_times": ["relaxations with the learned potential PET-MAD, and not DFT, 4 runs (200 atoms): 29 to 104 s each on 4 vCPUs (AMD EPYC).", "PBEsol relaxation, in VASP, 5 runs (200 atoms): 259 to 4,047 s each on 32 vCPUs (AMD EPYC, Intel Xeon).", "r²SCAN single point with optical matrix elements, in VASP, 6 runs (200 atoms): 3,623 to 6,156 s each on 32 vCPUs (AMD EPYC, Intel Xeon).", "PBEsol single point with optical matrix elements, in VASP, 6 runs (200 atoms): 925 to 4,815 s each on 32 vCPUs (AMD EPYC, Intel Xeon).", "LDA single point with optical matrix elements, in VASP, 6 runs (200 atoms): 1,363 to 4,267 s each on 32 vCPUs (AMD EPYC, Intel Xeon)."]}